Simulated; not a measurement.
{"series": "Ni(EtCp)* → Ni* + (EtCp)* (EtCp is ethylcyclopentadienyl, C7H9), on the clean faces of conductors", "what_changes": "the face", "about": "These values are gathered from the members' own records, and the series may have further members that aren't given here. A pair of members is compared in the methods that have both. The methods disagree on it if two put it in opposite orders, each by more than any stated margin, and it's otherwise too close to tell if one is within that margin. Signs are counted likewise. A percentage is null where the mean size is within the margin. Agreement between methods doesn't show that they're right.", "quantities": [{"quantity": "the reaction's energy, in eV", "methods_and_checks": ["Plane-wave PAW DFT. rev-vdW-DF2 made the structures and vibrations, from starts that learned potentials proposed, and r²SCAN+rVV10, optB88-vdW and RPBE are single points on those structures. optB88-vdW is close kin to rev-vdW-DF2, so their agreement shows little, and RPBE has no dispersion, so it binds large fragments too weakly. A star marks what is adsorbed. Each fragment is alone in its cell on a clean face, where a film that grows is crowded and rough. Energies are electronic, with no zero-point energy unless they say so. Against 9 binding energies of H, O and small molecules on Ru, Rh and Ir, derived from measurements, the mean absolute error was 0.33 eV (29% of the mean size) in rev-vdW-DF2, 0.49 (43%) in r²SCAN+rVV10, 0.33 (29%) in optB88-vdW and 0.29 (25%) in RPBE. In rev-vdW-DF2, all of them were too strong. RPBE's error is mostly that of NH₃ and two alkanes, which it binds too weakly or not at all. In rev-vdW-DF2, 7 differences between them of over 0.2 eV (0.61 on average) were 25% off, and 100% had the right sign. So rev-vdW-DF2 missed our pass mark (0.2 eV and 25%, with differences under 50% off and 85% right in sign). Trends between faces are barely tested. No measured case had a halogen, a precursor or a large ligand, or was on Mo or a compound. In all 26 whole reactions that were checked against tabulated enthalpies (of metal halides, carbonyls and RuO₄), all four methods put the way from the gaseous precursor to the film too far uphill, by a mean 1.6 to 1.9 eV a molecule (47% to 57% of the mean size). Their spread doesn't show this error, and how it's shared among the steps is unknown."], "members": [{"member": "Ni(111)", "rev-vdW-DF2": 0.25, "r²SCAN+rVV10": 0.35, "optB88-vdW": 0.36, "RPBE": 0.85}, {"member": "NiAl(100)", "rev-vdW-DF2": -0.03, "r²SCAN+rVV10": 0.27, "optB88-vdW": -0.17, "RPBE": 0.18}, {"member": "NiAl(110)", "rev-vdW-DF2": 1.46, "r²SCAN+rVV10": 1.56, "optB88-vdW": 1.55, "RPBE": 1.81}, {"member": "NiSi(010)", "rev-vdW-DF2": -0.26, "r²SCAN+rVV10": -0.34, "optB88-vdW": -0.29, "RPBE": -0.16}, {"member": "NiSi(111)", "rev-vdW-DF2": -0.3, "r²SCAN+rVV10": -0.37, "optB88-vdW": -0.25, "RPBE": -0.09}, {"member": "NiSi₂(111)", "rev-vdW-DF2": 0.32, "r²SCAN+rVV10": 0.36, "optB88-vdW": 0.27, "RPBE": 0.17}, {"member": "Ni₂Al₃(10-11)", "rev-vdW-DF2": 0.73, "r²SCAN+rVV10": 1.13, "optB88-vdW": 0.6, "RPBE": 0.89}, {"member": "δ-Ni₂Si(100)", "rev-vdW-DF2": 0.35, "r²SCAN+rVV10": 0.53, "optB88-vdW": 0.22, "RPBE": 0.23}]}, {"quantity": "the barrier, as the rise from the reactants to the highest of them, the top and the products, in eV"}]}